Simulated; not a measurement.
{"formula": "Bi2MgMnSe4Br2", "space_group": "C2/m", "property": "effective masses", "method": {"name": "r²SCAN+rVV10 without spin–orbit coupling or phonons, as the bare bands' conductivity masses, averaged over each edge's carriers at 300 K", "program": "The DFT code and BoltzTraP2 26.3.1", "known_error": "We have no test on magnets, whose masses depend strongly on the functional."}, "notes": ["A carrier's mass is the harmonic mean over directions.", "The distance to the next band is the least at one k-point, among the states within 0.1 eV of the edge.", "The masses are averaged over magnetic domains.", "Spin–orbit coupling on its heavy atoms can change the masses markedly.", "The moments are held in their order, which a real crystal may have lost at 300 K. Another order, even of nearly the same energy, can halve or double a heavy mass.", "The remaining notes are on the crystal's structure and ground state.", "A non-collinear magnetic order, of which none was calculated, may be lower.", "Without spin–orbit coupling, the gap in r²SCAN+rVV10 of a compound of Pb, Bi or Po can be far wider than the real one, as it is in PbTe and Bi₂Te₃.", "With spin–orbit coupling a gap in r²SCAN+rVV10 is usually too narrow, so it needn't be nearer the real one than the gap without.", "r²SCAN+rVV10 can choose the wrong magnetic order, or give one to a crystal that really has none."], "caution": "The crystal's structure or ground state is in some doubt; see the notes after the results.", "values": {"electron_mass_mₑ": 0.4, "electron_masses_by_direction_mₑ": {"along b": 0.2, "at 24° from the normal to the ab plane": 0.57, "at 13° from [10−1]": 1.4}, "electron_density_of_states_mass_mₑ": 0.52, "effective_density_of_conduction_states_at_300_K_per_cm3": 9.5e+18, "distance_to_the_next_conduction_band_of_its_spin_eV": 0.41, "hole_mass_mₑ": 0.73, "hole_masses_by_direction_mₑ": {"along a": 0.49, "along b": 0.56, "along c": 3.8}, "hole_density_of_states_mass_mₑ": 2.4, "effective_density_of_valence_states_at_300_K_per_cm3": 9.5e+19, "distance_to_the_next_valence_band_of_its_spin_eV": 0.16}, "structure": {"cell": {"a": 13.01, "b": 4.014, "c": 9.921, "beta": 90.58}, "sites": [["Bi", "4i", 0.2821, 0, 0.3016], ["Mg", "2a", 0, 0, 0], ["Mn", "2c", 0, 0, 0.5], ["Se", "4i", 0.0722, 0, 0.747], ["Se", "4i", 0.3641, 0, 0.5559], ["Br", "4i", 0.3683, 0, 0.9343]], "relaxed_in": "r²SCAN+rVV10", "starting_structure": "a calculated one from the Open Quantum Materials Database"}, "ground_state": {"method": "r²SCAN+rVV10", "program": "dft", "energy_above_hull_meV_per_atom": 7, "magnetic_order": "antiferromagnetic"}, "notes_on_the_results": {"notes": ["The magnetic cell is twice as large as the crystal's primitive cell. That folds the bands, so the next band can be the same one, brought from another wavevector.", "The remaining notes are on the crystal's structure and ground state.", "In rougher runs, whose k-points may differ, another magnetic order lies only 1.1 meV per Mn above the one that is given, and has a gap in r²SCAN+rVV10 that is about 0.3 eV wider.", "The ground state's band edges weren't searched for again with spin–orbit coupling, so its gap with that may be too wide."]}, "run_times": {"this_property": ["r²SCAN+rVV10 single point with band energies, 5 runs (20 atoms, 96 k-points, spin-polarised): from 29 s (bands at 62 k-points) to 5.2 min (bands at 320 k-points) on 16 vCPUs, summing to 13 min.", "BoltzTraP2, band interpolation and Boltzmann transport (20 atoms, 8 bands, 585 irreducible k-points): 6 s on 4 vCPUs (Intel Xeon).", "Together these used 3.6 vCPU-hours."]}}